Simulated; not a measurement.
{"formula": "AgIrF7", "space_group": "Pnma", "property": "electronic permittivity and Born charges", "method": {"name": "HSE06 perturbation theory, with the ions held, on the structure from r²SCAN, in its magnetic order", "program": "dft", "known_error": "In our tests of HSE06 on 15 magnetic insulators, beside four in which it gave no value or didn't finish, the electronic permittivity was typically 6% from the measured one, and no crystal's mean error was much over 10%, except in two compounds of Eu, whose values were 20 and 51% too high, but no tested crystal had a moment on a 4d or 5d metal."}, "notes": ["The indices and the reflectance, at normal incidence, hold well below the gap and above the vibrations, and the polarisability is by Clausius and Mossotti's relation. A single permittivity is a mean over directions, and the single index and the reflectance follow from the mean electronic permittivity. The principal indices are listed lowest first, and the birefringence is their spread.", "Tensors have x along a and y in the plane of a and b, and a Born tensor is that of the atom at its site's listed position, with a row for each direction of the field. An element's sites are numbered in the structure's order.", "The structure's stability wasn't tested in HSE06.", "The values leave out spin–orbit coupling.", "The remaining notes are on the crystal's structure and ground state.", "The magnetic orders were compared without spin–orbit coupling, which is strong on Ir, and can change which is lowest.", "r²SCAN can choose the wrong magnetic order, or give one to a crystal that really has none."], "caution": "Some of these results are doubtful; see the notes after them.", "values": {"electronic_permittivity": 3.18, "refractive_index": 1.78, "principal_refractive_indices": [1.606, 1.787, 1.944], "birefringence": 0.338, "reflectance_below_the_gap": 0.079, "electronic_polarisability_Å3_per_formula_unit": 14.6, "electronic_permittivity_tensor": [[3.78, 0, 0], [0, 2.58, 0], [0, 0, 3.19]], "born_charges_e": [{"site": "Ag", "mean": 2.87, "tensor": [[3.92, 0, -0.11], [0, 2.21, 0], [0.3, 0, 2.48]]}, {"site": "Ir", "mean": 4.13, "tensor": [[4.22, 0, -0.45], [0, 3.7, 0], [-0.01, 0, 4.45]]}, {"site": "F1", "mean": -0.96, "tensor": [[-1.64, 0, -0.79], [0, -0.47, 0], [-0.54, 0, -0.77]]}, {"site": "F2", "mean": -0.79, "tensor": [[-1.34, 0, 0.47], [0, -0.35, 0], [0.55, 0, -0.67]]}, {"site": "F3", "mean": -1.35, "tensor": [[-3.14, 0, -0.09], [0, -0.43, 0], [0.24, 0, -0.47]]}, {"site": "F4", "mean": -1.13, "tensor": [[-0.52, -0.27, 0.17], [-0.33, -1.5, 0.95], [0.28, 1.27, -1.37]]}, {"site": "F5", "mean": -0.82, "tensor": [[-0.49, -0.08, -0.18], [-0.29, -0.83, -0.67], [-0.31, -0.21, -1.14]]}]}, "structure": {"cell": {"a": 7.891, "b": 7.078, "c": 10.386}, "sites": [["Ag", "4c", 0.1495, 0.25, 0.245], ["Ir", "4c", 0.3057, 0.25, 0.5587], ["F", "4c", 0.0208, 0.25, 0.0154], ["F", "4c", 0.0946, 0.25, 0.6318], ["F", "4c", 0.401, 0.25, 0.2039], ["F", "8d", 0.1189, 0.5657, 0.1793], ["F", "8d", 0.2352, 0.0674, 0.4365]], "relaxed_in": "r²SCAN", "starting_structure": "a measured one from the Crystallography Open Database"}, "ground_state": {"method": "r²SCAN", "program": "dft", "energy_above_hull_meV_per_atom": 7, "magnetic_order": "antiferromagnetic"}, "notes_on_the_results": {"notes": ["For one entry of the Born tensor of the site F3, PBEsol+U, on its own structure, gives 3.21 e and HSE06 gives 0.24 e. So large a difference is rare in our runs, and either calculation's Born charges may be far off, as may any figure that rests on them.", "Where the gap without exact exchange is narrow or closed, as it is here, HSE06's electronic permittivity can be far off.", "The remaining notes are on the crystal's structure and ground state.", "The ground state's band edges weren't searched for again with spin–orbit coupling, so its gap with that may be too wide.", "Without a U, the gap in r²SCAN of a compound with moments on an open d shell can be several times too narrow."]}, "run_times": {"this_property": ["HSE06 single point (36 atoms, 3×3×3 k-mesh, spin-polarised): 4.1 min on 16 vCPUs (Intel Xeon).", "HSE06 DFPT permittivity and Born charges with their ground state (36 atoms, 3×3×3 k-mesh, further k-points of its own for the field's response, spin-polarised): 90 min on 32 vCPUs (Intel Xeon).", "Together these used 49 vCPU-hours."]}}